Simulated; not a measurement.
{"material": "amorphous Ge₃₆Se₆₄", "nominal_atomic_percent": {"Ge": 36.0, "Se": 64.0}, "how_its_cells_were_made": "A learned potential (a NEP) cooled 6 melts of about 100 atoms (starting temperature 1200 K) at 0.7 K/ps, under 0.3 GPa, and another, PET-MAD, annealed them. VASP, in r²SCAN+rVV10 without spin, then relaxed each glass's atoms and volume at 0 K. The melts were cooled under a load, which was chosen to bring six trial glasses near their measured densities. So fast a quench leaves more disorder than a real glass has, and the composition may really crystallise or unmix.", "cell": "Number 3 of 6. One cell's values scatter about the glass's.", "atoms_in_the_cell": {"Ge": 36, "Se": 64}, "structure": {"method": "A learned potential's quench, last relaxed in r²SCAN+rVV10 by our DFT code.", "cubic_cell_side_angstrom": 14.481, "positions_angstrom": {"Ge": [[6.62, 14.13, 2.93], [10.48, 9.37, 9.86], [11.49, 11.9, 2.87], [3.62, 3.45, 14.14], [10.7, 2.67, 2.79], [1.58, 10.25, 12.57], [3.21, 11.52, 0.36], [10.53, 8.22, 13.33], [5.47, 9.08, 10.52], [1.61, 3.14, 11.16], [8.28, 8.23, 0.89], [4.39, 13.16, 2.63], [7.71, 5.78, 3.23], [9.03, 4.44, 5.78], [9.11, 3.64, 11.32], [12.63, 3.49, 10.73], [10.47, 12.27, 6.2], [7.5, 10.61, 7.56], [8.29, 10.95, 12.11], [14.27, 2.5, 1.92], [8.51, 13.88, 0.35], [13.71, 8.96, 11.28], [1.32, 6.44, 5.89], [4.28, 0.56, 8.98], [2.6, 5.25, 2.76], [14.02, 7.03, 3.51], [10.48, 3.06, 8.11], [3.61, 10.93, 6.62], [5.3, 6.46, 0.65], [3.89, 7.93, 7.89], [12.46, 9.32, 5.07], [14.14, 12.21, 6.18], [4.53, 0.09, 5.95], [11.12, 1.85, 13.8], [5.51, 3.11, 11.13], [13.14, 0.43, 4.23]], "Se": [[9.51, 1.82, 9.87], [4.0, 7.17, 2.47], [9.24, 7.94, 11.35], [4.25, 8.56, 5.71], [5.81, 7.12, 8.9], [10.92, 13.92, 4.36], [12.27, 11.93, 7.64], [3.21, 13.86, 0.7], [8.18, 12.4, 2.25], [6.5, 0.91, 4.92], [12.81, 2.89, 8.41], [10.21, 10.49, 4.58], [6.8, 5.05, 5.28], [3.52, 3.18, 2.0], [3.91, 5.68, 13.39], [9.8, 5.33, 7.82], [12.21, 8.27, 2.77], [6.28, 8.38, 14.1], [10.06, 5.16, 3.68], [3.53, 9.99, 9.09], [6.9, 4.77, 1.27], [12.64, 1.46, 12.03], [0.0, 0.09, 6.11], [10.57, 11.38, 11.04], [1.18, 10.32, 0.44], [5.33, 2.08, 13.25], [1.42, 8.08, 11.64], [14.03, 14.42, 2.15], [7.13, 4.9, 11.08], [7.71, 8.13, 3.2], [0.43, 5.6, 1.79], [12.07, 3.49, 0.8], [9.74, 10.01, 0.29], [10.89, 14.28, 0.51], [1.18, 11.0, 7.42], [2.68, 14.41, 10.63], [9.6, 2.16, 6.09], [12.88, 2.81, 4.17], [8.95, 2.68, 13.46], [12.59, 8.35, 9.33], [4.6, 10.84, 2.14], [2.96, 13.67, 4.44], [13.77, 11.31, 3.99], [6.34, 1.38, 9.76], [10.96, 5.12, 11.14], [3.74, 11.23, 12.53], [6.89, 11.1, 9.95], [12.85, 8.02, 13.31], [3.56, 4.12, 10.19], [9.48, 9.1, 7.77], [1.82, 6.71, 8.15], [8.55, 12.95, 7.23], [7.34, 1.24, 1.37], [13.51, 5.89, 5.57], [1.37, 8.28, 4.38], [5.11, 13.15, 7.78], [14.24, 11.27, 11.44], [7.68, 13.38, 12.73], [0.03, 4.9, 11.0], [1.56, 2.53, 13.46], [2.69, 4.67, 5.05], [0.92, 1.25, 9.87], [3.45, 1.82, 7.16], [9.63, 6.43, 0.13]]}}, "density": {"method": "The volume that VASP's r²SCAN+rVV10 gave after the learned potential's quench.", "known_error": "It was about 4% under the measured density in 32 chalcogenide glasses and films.", "g_per_cm3": 4.19}, "thermal_conductivity": {"method": "Calculated by the harmonic theory of Allen and Feldman, in r²SCAN+rVV10 without spin, by our plane-wave PAW DFT code. That relaxed the cell's atoms again at its volume, to 0.003 eV/Å, and found its force constants by perturbation theory, at 300 eV and Γ. They were interpolated to 4×4×4 wavevectors, with the long-ranged forces of the Born charges. A mode's diffusivity sums its couplings to the others by the heat flux, and we gave that sum's delta function a Gaussian's standard deviation of 0.42 meV, which is four spacings of the lower half of the modes. The modes have Bose–Einstein statistics, and the structure is frozen at every temperature. Anharmonicity, the long free paths of sound waves, any electrons' heat and a film's interfaces are left out.", "known_error": "It usually reads low, and it failed its check on changes. For about 35 chalcogenide glasses and films at room temperature, it gave a median of about 0.75 of the measured value, and 0.6 to 1.15 for eight in ten. Most bulk selenides read about 0.7, as did Ge₂Sb₂Te₅, the best-measured film, while one laboratory's films and two Te-rich glasses mostly read high. It followed the changes among bulk Ge–Ga–Se glasses, but among like tellurides it did worse than assuming none. Other temperatures are unchecked, and many such glasses soften or crystallise below 600 K.", "at_300_k_w_per_m_k": 0.169, "along_x_y_and_z_at_300_k_w_per_m_k": [0.196, 0.11, 0.201], "by_temperature_w_per_m_k": {"100 K": 0.145, "150 K": 0.158, "200 K": 0.164, "250 K": 0.167, "300 K": 0.169, "400 K": 0.171, "500 K": 0.172, "600 K": 0.173}}, "dielectric_response": {"method": "Perturbation theory in r²SCAN+rVV10 by our DFT code, on one shifted k-point, with the ions' part from the harmonic modes at Γ. One soft mode can dominate that part in a cell.", "known_error": "These weren't checked against measurements, and defect levels in a quenched cell's gap can inflate them. In 99 chalcogenide cells the electronic constant was a median 6% above that of a method in VASP, and the static one 9%.", "electronic_dielectric_constant": 6.5, "static_dielectric_constant": 9.23, "mean_born_charges_e": {"Ge": 2.29, "Se": -1.29}}, "run_times": ["r²SCAN+rVV10 relaxation, perturbation theory with a field and Allen–Feldman sums in our DFT code (100 atoms): 1,080 s on 16 vCPUs (AMD EPYC)."]}